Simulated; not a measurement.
{"formula": "TlIn2GaF6", "space_group": "R-3", "property": "Bader charges", "method": {"name": "r²SCAN, with Bader's analysis of the density", "program": "our DFT code", "known_error": "In our tests on over 100 crystals, our DFT code's and VASP's mean charges of an element differed by 0.01 e in the median, and by about 0.3 e at most, in perchlorates, where our DFT code's match a calculation with all the electrons."}, "notes": ["A Bader charge is not an oxidation state: in a salt it's usually smaller, and in an alloy it also counts how the atoms share the space.", "Our own script averages the atoms' charges, and gives any maximum of the density on a bond between two like atoms of a non-metal or metalloid to those atoms.", "The values leave out spin–orbit coupling.", "The remaining notes are on the crystal's structure and ground state.", "Without spin–orbit coupling, the gap in r²SCAN of a halide of Tl or Pb is typically about 10% too narrow.", "With spin–orbit coupling a gap in r²SCAN is usually too narrow, so it needn't be nearer the real one than the gap without."], "structure": {"cell": {"a": 6.823, "c": 13.259}, "sites": [["Tl", "3a", 0, 0, 0], ["In", "6c", 0, 0, 0.2617], ["Ga", "3b", 0, 0, 0.5], ["F", "18f", 0.0248, 0.2304, 0.5891]], "relaxed_in": "r²SCAN", "starting_structure": "a calculated one from the Alexandria database"}, "values": {"mean_charges_e": {"Tl": 0.78, "In": 0.95, "Ga": 2.17, "F": -0.81}, "mean_basin_volumes_Å3": {"Tl": 29.3, "In": 27.7, "Ga": 6.6, "F": 14.5}}, "ground_state": {"method": "r²SCAN", "program": "our DFT code", "energy_above_hull_meV_per_atom": 42, "magnetic_order": "none"}, "notes_on_the_results": {"notes": ["The remaining notes are on the crystal's structure and ground state.", "The crystal's relaxation began in space group P-1 with 10 atoms in the primitive cell, and ended within 0.03 Å of the higher symmetry of space group R-3."]}, "run_times": {"this_property": ["Our DFT code, r²SCAN single point with Bader charges (10 atoms, 252 k-points): 13 s on 16 vCPUs (Intel Xeon)."]}}